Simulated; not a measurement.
{"material": "KNbO₃/BiScO₃ on BiScO₃(001)", "family": "junctions of perovskite oxides", "design": {"substrate": "BiScO3", "face": "001", "first": "KNbO3", "second": "BiScO3"}, "junction": "KNbO₃/BiScO₃ on BiScO₃(001)", "structure": "perovskite", "substrate": "BiScO₃", "face": "(001)", "method": {"program": "dft", "version": "0.2.0 for most permittivities and relaxations of superlattices", "settings": "PAW at 520 eV. Each layer is relaxed in r²SCAN as a strained bulk crystal. Its band edges are those of a dielectric-dependent hybrid, which is PBE0 with its share of exact exchange set once to the inverse of the layer's electronic permittivity in r²SCAN. r²SCAN adds the shifts from a finer k-mesh and from spin–orbit coupling. The potentials at the atoms of an r²SCAN superlattice line up the two layers, whose middles are held while the interfaces relax, and the barriers are the mean of its two interfaces'."}, "check_against_measurements": {"summary": "The barrier for holes was compared with five measured junctions (Schafranek et al., 2011; Treske et al., 2015; Baniecki et al., 2017; Kim et al., 2019; Hoffmann et al., 2026), which are too few for a verdict. Two of the five are photoemission values that their authors think 0.3 and 0.4 eV too small, and two more junctions were left out since laboratories disagree. Its mean error was 0.58 eV in a value, more than the measured values' mean size of 0.34 eV, and 0.43 eV in a change between two junctions, which beats predicting no change (0.73 eV) only through one of the five. Two barriers calculated as 1.1 eV were measured as 0.16 and 0.30 eV, and one calculated as −0.54 eV as 0.15 eV. HSE06, which hadn't been chosen beforehand, did better on the same five, with 0.37 eV in a value and 0.16 eV in a change. The barrier for electrons did worse than predicting no change, with a mean error of 1.2 eV on six junctions, whose values were derived from valence offsets and gaps, or from tunnelling fits that their authors call underestimates (Kim et al., 2017 and 2019; Cho et al., 2021). Alloys and the gaps are unchecked.", "properties": {"barrier for holes": {"bar": "missed, with too few cases, an error in a change of 0.43 eV, against a bar of 0.35 and 0.73 for predicting no change, and an error in a value of 0.58 eV, against a bar of 0.17", "least_change_taken_as_resolved": "0.75 eV"}}, "failed": {"barrier for electrons": "an error in a change of 0.83 eV, against a bar of 0.13 and 0.27 for predicting no change"}}, "warnings": "An alloy is one small ordered cell, the interfaces are undoped, and the atoms don't vibrate. Whether a layer could be grown, or would relax its strain, separate or take another structure, is untested. Each bulk layer keeps a centre of inversion, so a ferroelectric is calculated unpolarised. The superlattice's free planes can polarise. In five junctions with a titanate, barring their moves in the plane changed the r²SCAN line-up by up to 0.05 eV. Relaxed in the DFT code's r²SCAN, eleven alloys' lattice constants lay from 0.1% below to 0.8% above the interpolated ones, so an alloy's strains can be out by that much. Two B cations in equal amounts are in rock-salt order, whose gap may be far from a random alloy's. The layers share an AO plane at one interface and a BO₂ plane at the other, and the barriers are the mean of the two. Those planes leave no charge even where the cations' valences differ, so any electron gas is left out.", "definitions": "The barrier for electrons is the second layer's conduction edge less the first's, and that for holes is the first's valence edge less the second's. Of the four methods, the last is the result, and the only one that the check against measurements speaks of. The substrate only sets the lattice in the plane. Strain is positive under tension, against a lattice that in an alloy is interpolated linearly between calculated ones.", "barriers_from_the_first_layer_into_the_second_eV": {"r²SCAN": {"electrons": 1.663, "holes": -0.313}, "HSE06": {"electrons": 1.676, "holes": -0.568}, "dielectric-dependent hybrid": {"electrons": 1.616, "holes": -0.505}, "that hybrid with spin–orbit coupling": {"electrons": 1.128, "holes": -0.473}}, "calculated_alignment": "staggered (type II)", "layers": [{"material": "KNbO₃", "is_an_ordered_model_of_an_alloy": false, "strains_along_the_cell_vectors_in_the_plane_percent": [0.8, 0.8], "principal_strains_in_the_plane_percent": [0.8, 0.8], "strain_along_the_growth_percent": -0.3, "mean_bonds_A": {"Nb–O": 2.007}, "mean_B_O_B_angles_degrees": {"in the plane": 179.9, "across the plane": 179.9}, "electronic_permittivity_r2scan": 5.78, "share_of_exact_exchange": 0.173, "orbitals_of_the_edges_r2scan": {"valence": {"O 2p": 1.0}, "conduction": {"Nb 4d": 1.0}}, "gap_eV": {"r²SCAN": 1.897, "HSE06": 2.772, "dielectric-dependent hybrid": 2.872, "that hybrid with spin–orbit coupling": 2.833}, "structure_before_relaxing_A": {"symbols": ["O", "O", "O", "O", "O", "O", "O", "O", "O", "O", "O", "O", "Nb", "Nb", "Nb", "Nb", "K", "K", "K", "K"], "cell": [[5.697, 0.0, 0.0], [0.0, 5.697, 0.0], [0.0, 0.0, 7.954063]], "positions": [[1.281825, 1.566675, -0.19888], [4.130325, 1.281825, 0.19888], [1.566675, 4.415175, -0.19888], [4.415175, 4.130325, 0.19888], [0.28481, 0.0, 1.988516], [2.56369, 2.8485, 1.988516], [1.281825, 1.566675, 4.175911], [4.130325, 1.281825, 3.778152], [1.566675, 4.415175, 4.175911], [4.415175, 4.130325, 3.778152], [-0.28481, 0.0, 5.965547], [3.13331, 2.8485, 5.965547], [0.0, 0.0, 0.0], [2.8485, 2.8485, 0.0], [0.0, 0.0, 3.977032], [2.8485, 2.8485, 3.977032], [2.8485, 0.0, 1.988516], [0.0, 2.8485, 1.988516], [2.8485, 0.0, 5.965547], [0.0, 2.8485, 5.965547]]}, "structure_after_relaxing_A": {"symbols": ["O", "O", "O", "O", "O", "O", "O", "O", "O", "O", "O", "O", "Nb", "Nb", "Nb", "Nb", "K", "K", "K", "K"], "cell": [[5.697, 0.0, 0.0], [0.0, 5.697, 0.0], [0.0, 0.0, 7.967788]], "positions": [[1.425019, 1.423522, 7.966377], [4.273519, 1.424978, 0.00141], [1.423481, 4.272022, 7.966377], [4.271981, 4.273478, 0.00141], [0.002277, -0.000434, 1.991947], [2.846223, 2.848066, 1.991947], [1.425019, 1.423522, 3.985304], [4.273519, 1.424978, 3.982484], [1.423481, 4.272022, 3.985304], [4.271981, 4.273478, 3.982484], [5.694723, 0.000434, 5.975841], [2.850777, 2.848934, 5.975841], [0.0, 0.0, 0.0], [2.8485, 2.8485, 0.0], [0.0, -0.0, 3.983894], [2.8485, 2.8485, 3.983894], [2.848312, 0.000306, 1.991947], [0.000188, 2.848806, 1.991947], [2.848688, -0.000306, 5.975841], [-0.000188, 2.848194, 5.975841]]}}, {"material": "BiScO₃", "is_an_ordered_model_of_an_alloy": false, "strains_along_the_cell_vectors_in_the_plane_percent": [0.0, 0.0], "principal_strains_in_the_plane_percent": [0.0, 0.0], "strain_along_the_growth_percent": -0.16, "mean_bonds_A": {"Sc–O": 2.121}, "mean_B_O_B_angles_degrees": {"in the plane": 143.6, "across the plane": 142.8}, "electronic_permittivity_r2scan": 6.05, "share_of_exact_exchange": 0.165, "orbitals_of_the_edges_r2scan": {"valence": {"O 2p": 0.789, "Sc 4s": 0.006, "Sc 3d": 0.02, "Bi 6s": 0.156, "Bi 6p": 0.023}, "conduction": {"O 2s": 0.134, "O 2p": 0.118, "Sc 3s": 0.005, "Sc 4s": 0.014, "Sc 3d": 0.204, "Bi 6p": 0.523}}, "gap_eV": {"r²SCAN": 3.247, "HSE06": 3.88, "dielectric-dependent hybrid": 3.983, "that hybrid with spin–orbit coupling": 3.488}, "structure_before_relaxing_A": {"symbols": ["O", "O", "O", "O", "O", "O", "O", "O", "O", "O", "O", "O", "Sc", "Sc", "Sc", "Sc", "Bi", "Bi", "Bi", "Bi"], "cell": [[5.697, 0.0, 0.0], [0.0, 5.697, 0.0], [0.0, 0.0, 8.057]], "positions": [[1.281825, 1.566675, -0.201419], [4.130325, 1.281825, 0.201419], [1.566675, 4.415175, -0.201419], [4.415175, 4.130325, 0.201419], [0.284858, 0.0, 2.01425], [2.563642, 2.8485, 2.01425], [1.281825, 1.566675, 4.229919], [4.130325, 1.281825, 3.827081], [1.566675, 4.415175, 4.229919], [4.415175, 4.130325, 3.827081], [-0.284858, 0.0, 6.04275], [3.133358, 2.8485, 6.04275], [0.0, 0.0, 0.0], [2.8485, 2.8485, 0.0], [0.0, 0.0, 4.0285], [2.8485, 2.8485, 4.0285], [2.8485, 0.0, 2.01425], [0.0, 2.8485, 2.01425], [2.8485, 0.0, 6.04275], [0.0, 2.8485, 6.04275]]}, "structure_after_relaxing_A": {"symbols": ["O", "O", "O", "O", "O", "O", "O", "O", "O", "O", "O", "O", "Sc", "Sc", "Sc", "Sc", "Bi", "Bi", "Bi", "Bi"], "cell": [[5.697, 0.0, 0.0], [0.0, 5.697, 0.0], [0.0, 0.0, 8.04404]], "positions": [[1.068985, 1.7568, 7.595729], [3.917485, 1.0917, 0.448311], [1.779515, 4.6053, 7.595729], [4.628015, 3.9402, 0.448311], [0.65418, 0.176827, 2.01101], [2.19432, 3.025327, 2.01101], [1.068985, 1.7568, 4.470331], [3.917485, 1.0917, 3.573709], [1.779515, 4.6053, 4.470331], [4.628015, 3.9402, 3.573709], [5.04282, -0.176827, 6.03303], [3.50268, 2.671673, 6.03303], [0.0, -0.0, -0.0], [2.8485, 2.8485, -0.0], [0.0, -0.0, 4.02202], [2.8485, 2.8485, 4.02202], [2.891847, -0.20082, 2.01101], [-0.043347, 2.64768, 2.01101], [2.805153, 0.20082, 6.03303], [0.043347, 3.04932, 6.03303]]}}], "superlattice": {"thicknesses_A": {"BiScO₃": 22.1, "KNbO₃": 25.9}, "atoms_held": [1, 3, 6, 8, 11, 14, 17, 20, 23, 26, 29, 31, 34, 36, 39, 42, 45, 48, 51, 53, 56, 59, 63, 66, 70, 73, 76, 79, 82, 85, 89, 92, 95, 98, 102, 105, 108, 111, 115, 118], "structure_before_relaxing_A": {"symbols": ["O", "O", "O", "O", "O", "O", "O", "O", "O", "O", "O", "O", "O", "O", "O", "O", "O", "O", "O", "O", "O", "O", "O", "O", "O", "O", "O", "O", "O", "O", "O", "O", "O", "Sc", "Sc", "Sc", "Sc", "Sc", "Sc", "Sc", "Sc", "Sc", "Sc", "Sc", "Bi", "Bi", "Bi", "Bi", "Bi", "Bi", "Bi", "Bi", "Bi", "Bi", "Bi", "O", "O", "O", "O", "O", "O", "O", "O", "O", "O", "O", "O", "O", "O", "O", "O", "O", "O", "O", "O", "O", "O", "O", "O", "O", "O", "O", "O", "O", "O", "O", "O", "O", "O", "O", "O", "O", "O", "O", "Nb", "Nb", "Nb", "Nb", "Nb", "Nb", "Nb", "Nb", "Nb", "Nb", "Nb", "Nb", "Nb", "K", "K", "K", "K", "K", "K", "K", "K", "K", "K", "K", "K", "K"], "cell": [[5.697, 0.0, 0.0], [0.0, 5.697, 0.0], [0.0, 0.0, 48.016421]], "positions": [[1.068985, 1.7568, 47.56811], [1.068985, 1.7568, 7.595729], [1.068985, 1.7568, 15.639769], [3.917485, 1.0917, 8.492351], [3.917485, 1.0917, 16.536391], [1.779515, 4.6053, 47.56811], [1.779515, 4.6053, 7.595729], [1.779515, 4.6053, 15.639769], [4.628015, 3.9402, 8.492351], [4.628015, 3.9402, 16.536391], [0.65418, 0.176827, 2.01101], [0.65418, 0.176827, 10.05505], [0.65418, 0.176827, 18.09909], [2.19432, 3.025327, 2.01101], [2.19432, 3.025327, 10.05505], [2.19432, 3.025327, 18.09909], [1.068985, 1.7568, 4.470331], [1.068985, 1.7568, 12.514371], [1.068985, 1.7568, 20.558411], [3.917485, 1.0917, 3.573709], [3.917485, 1.0917, 11.617749], [3.917485, 1.0917, 19.661789], [1.779515, 4.6053, 4.470331], [1.779515, 4.6053, 12.514371], [1.779515, 4.6053, 20.558411], [4.628015, 3.9402, 3.573709], [4.628015, 3.9402, 11.617749], [4.628015, 3.9402, 19.661789], [5.04282, 5.520173, 6.03303], [5.04282, 5.520173, 14.07707], [3.50268, 2.671673, 6.03303], [3.50268, 2.671673, 14.07707], [3.50268, 2.671673, 22.12111], [0.0, 0.0, 0.0], [0.0, 0.0, 8.04404], [0.0, 0.0, 16.08808], [2.8485, 2.8485, 8.04404], [2.8485, 2.8485, 16.08808], [0.0, 0.0, 4.02202], [0.0, 0.0, 12.06606], [0.0, 0.0, 20.1101], [2.8485, 2.8485, 4.02202], [2.8485, 2.8485, 12.06606], [2.8485, 2.8485, 20.1101], [2.891847, 5.49618, 2.01101], [2.891847, 5.49618, 10.05505], [2.891847, 5.49618, 18.09909], [5.653653, 2.64768, 2.01101], [5.653653, 2.64768, 10.05505], [5.653653, 2.64768, 18.09909], [2.805153, 0.20082, 6.03303], [2.805153, 0.20082, 14.07707], [0.043347, 3.04932, 6.03303], [0.043347, 3.04932, 14.07707], [0.043347, 3.04932, 22.12111], [1.425019, 1.423522, 24.111646], [1.425019, 1.423522, 32.079434], [1.425019, 1.423522, 40.047222], [4.273519, 1.424978, 24.114467], [4.273519, 1.424978, 32.082255], [4.273519, 1.424978, 40.050043], [4.273519, 1.424978, 0.00141], [1.423481, 4.272022, 24.111646], [1.423481, 4.272022, 32.079434], [1.423481, 4.272022, 40.047222], [4.271981, 4.273478, 24.114467], [4.271981, 4.273478, 32.082255], [4.271981, 4.273478, 40.050043], [4.271981, 4.273478, 0.00141], [0.002277, 5.696566, 26.105004], [0.002277, 5.696566, 34.072792], [0.002277, 5.696566, 42.04058], [2.846223, 2.848066, 26.105004], [2.846223, 2.848066, 34.072792], [2.846223, 2.848066, 42.04058], [1.425019, 1.423522, 28.098361], [1.425019, 1.423522, 36.066149], [1.425019, 1.423522, 44.033937], [4.273519, 1.424978, 28.095541], [4.273519, 1.424978, 36.063329], [4.273519, 1.424978, 44.031117], [1.423481, 4.272022, 28.098361], [1.423481, 4.272022, 36.066149], [1.423481, 4.272022, 44.033937], [4.271981, 4.273478, 28.095541], [4.271981, 4.273478, 36.063329], [4.271981, 4.273478, 44.031117], [5.694723, 0.000434, 22.12111], [5.694723, 0.000434, 30.088898], [5.694723, 0.000434, 38.056686], [5.694723, 0.000434, 46.024474], [2.850777, 2.848934, 30.088898], [2.850777, 2.848934, 38.056686], [2.850777, 2.848934, 46.024474], [0.0, 0.0, 24.113057], [0.0, 0.0, 32.080845], [0.0, 0.0, 40.048633], [2.8485, 2.8485, 24.113057], [2.8485, 2.8485, 32.080845], [2.8485, 2.8485, 40.048633], [2.8485, 2.8485, 0.0], [0.0, 0.0, 28.096951], [0.0, 0.0, 36.064739], [0.0, 0.0, 44.032527], [2.8485, 2.8485, 28.096951], [2.8485, 2.8485, 36.064739], [2.8485, 2.8485, 44.032527], [2.848312, 0.000306, 26.105004], [2.848312, 0.000306, 34.072792], [2.848312, 0.000306, 42.04058], [0.000188, 2.848806, 26.105004], [0.000188, 2.848806, 34.072792], [0.000188, 2.848806, 42.04058], [2.848688, 5.696694, 22.12111], [2.848688, 5.696694, 30.088898], [2.848688, 5.696694, 38.056686], [2.848688, 5.696694, 46.024474], [5.696812, 2.848194, 30.088898], [5.696812, 2.848194, 38.056686], [5.696812, 2.848194, 46.024474]]}, "structure_after_relaxing_A": {"symbols": ["O", "O", "O", "O", "O", "O", "O", "O", "O", "O", "O", "O", "O", "O", "O", "O", "O", "O", "O", "O", "O", "O", "O", "O", "O", "O", "O", "O", "O", "O", "O", "O", "O", "Sc", "Sc", "Sc", "Sc", "Sc", "Sc", "Sc", "Sc", "Sc", "Sc", "Sc", "Bi", "Bi", "Bi", "Bi", "Bi", "Bi", "Bi", "Bi", "Bi", "Bi", "Bi", "O", "O", "O", "O", "O", "O", "O", "O", "O", "O", "O", "O", "O", "O", "O", "O", "O", "O", "O", "O", "O", "O", "O", "O", "O", "O", "O", "O", "O", "O", "O", "O", "O", "O", "O", "O", "O", "O", "O", "Nb", "Nb", "Nb", "Nb", "Nb", "Nb", "Nb", "Nb", "Nb", "Nb", "Nb", "Nb", "Nb", "K", "K", "K", "K", "K", "K", "K", "K", "K", "K", "K", "K", "K"], "cell": [[5.697, 0.0, 0.0], [0.0, 5.697, 0.0], [0.0, 0.0, 48.016421]], "positions": [[1.328104, 1.648758, 47.94594], [1.068985, 1.7568, 7.595729], [1.032691, 1.787459, 15.656048], [3.917485, 1.0917, 8.492351], [3.876898, 1.078317, 16.485373], [1.779214, 4.509809, 47.983283], [1.779515, 4.6053, 7.595729], [1.756755, 4.617731, 15.651772], [4.628015, 3.9402, 8.492351], [4.526115, 4.035834, 16.570516], [0.562881, 0.114239, 2.058797], [0.65418, 0.176827, 10.05505], [0.628196, 0.256367, 18.059631], [2.421592, 3.087376, 2.050801], [2.19432, 3.025327, 10.05505], [2.280209, 2.950846, 18.073344], [1.147468, 1.739096, 4.515273], [1.068985, 1.7568, 12.514371], [1.000151, 1.786014, 20.247154], [4.126597, 1.260047, 3.504291], [3.917485, 1.0917, 11.617749], [3.959151, 1.062162, 19.602387], [1.858412, 4.654043, 4.405501], [1.779515, 4.6053, 12.514371], [1.564417, 4.391227, 20.423611], [4.653107, 3.949744, 3.670401], [4.628015, 3.9402, 11.617749], [4.623646, 3.885348, 19.969391], [5.045192, 5.529228, 6.050991], [5.04282, 5.520173, 14.07707], [3.522066, 2.664522, 6.067054], [3.50268, 2.671673, 14.07707], [2.762159, 2.752756, 22.196627], [0.023971, -0.055625, 0.0262], [0.0, 0.0, 8.04404], [-0.0251, -0.010511, 16.063477], [2.8485, 2.8485, 8.04404], [2.877851, 2.870378, 16.07665], [-0.007584, 0.007439, 4.04247], [0.0, 0.0, 12.06606], [0.00426, -0.000591, 20.096748], [2.879346, 2.83643, 4.06405], [2.8485, 2.8485, 12.06606], [2.907879, 2.778643, 20.072617], [2.714906, 5.326101, 1.965648], [2.891847, 5.49618, 10.05505], [2.931914, 5.503099, 18.001468], [5.451941, 2.581627, 2.068508], [5.653653, 2.64768, 10.05505], [5.816394, 2.543024, 18.191781], [2.79111, 0.198778, 6.058757], [2.805153, 0.20082, 14.07707], [0.035363, 3.041566, 6.01867], [0.043347, 3.04932, 14.07707], [0.397051, 3.216528, 21.83687], [1.395823, 1.387155, 24.14603], [1.425019, 1.423522, 32.079434], [1.470489, 1.43846, 40.037733], [4.25624, 1.404988, 24.183839], [4.273519, 1.424978, 32.082255], [4.309067, 1.424294, 40.052506], [4.124269, 1.370859, 0.404004], [1.403481, 4.223641, 24.070915], [1.423481, 4.272022, 32.079434], [1.471344, 4.263297, 40.039447], [4.247398, 4.241437, 24.172132], [4.271981, 4.273478, 32.082255], [4.30954, 4.276929, 40.054668], [4.454709, 4.050431, 0.449974], [0.001773, 5.674066, 26.132772], [0.002277, 5.696566, 34.072792], [0.030055, 5.703334, 42.019585], [2.805809, 2.859932, 26.135229], [2.846223, 2.848066, 34.072792], [2.837151, 2.848583, 42.040066], [1.425159, 1.450303, 28.12354], [1.425019, 1.423522, 36.066149], [1.414266, 1.42906, 44.070309], [4.254482, 1.453843, 28.101781], [4.273519, 1.424978, 36.063329], [4.253329, 1.451234, 43.992029], [1.40638, 4.300079, 28.129356], [1.423481, 4.272022, 36.066149], [1.41416, 4.278114, 44.059639], [4.272, 4.299703, 28.11833], [4.271981, 4.273478, 36.063329], [4.245042, 4.270351, 43.977278], [5.580345, -0.105863, 22.203018], [5.686235, 0.017966, 30.101178], [5.694723, 0.000434, 38.056686], [5.592313, -0.019381, 45.966463], [2.84771, 2.861428, 30.101279], [2.850777, 2.848934, 38.056686], [2.987865, 2.861655, 46.064818], [0.002743, 0.158918, 24.139212], [0.0, 0.0, 32.080845], [-0.137425, 0.002441, 40.074659], [2.898918, 2.971727, 24.14986], [2.8485, 2.8485, 32.080845], [2.716075, 2.850377, 40.011393], [2.784421, 2.796977, -0.0587], [-0.007966, -0.154249, 28.112292], [0.0, 0.0, 36.064739], [0.150163, 0.007238, 44.085487], [2.839032, 2.696112, 28.117185], [2.8485, 2.8485, 36.064739], [3.001807, 2.860245, 43.956427], [2.836026, -0.01259, 26.139718], [2.848312, 0.000306, 34.072792], [2.846862, 0.00661, 42.027768], [0.008295, 2.848758, 26.132639], [0.000188, 2.848806, 34.072792], [0.019785, 2.852812, 42.02957], [2.894735, 5.776914, 22.162782], [2.844476, 5.659558, 30.114326], [2.848688, 5.696694, 38.056686], [2.90787, 5.720281, 45.972099], [5.691849, 2.810341, 30.113458], [5.696812, 2.848194, 38.056686], [5.726446, 2.867544, 45.994798]]}}, "run_times": ["r²SCAN relaxation of a strained layer in the DFT code, 4 runs (20 atoms): 27 to 44 s each on 16 vCPUs (AMD EPYC, Intel Xeon).", "r²SCAN bands and permittivity of a strained layer in the DFT code, 2 runs (20 atoms): 56 s each on 16 vCPUs (AMD EPYC).", "r²SCAN, HSE06, dielectric-dependent hybrid and spin–orbit levels of a strained layer in the DFT code, 2 runs (20 atoms): 96 to 326 s each on 16 vCPUs (AMD EPYC, Intel Xeon).", "r²SCAN relaxation of the superlattice (120 atoms): 364 s on 16 vCPUs (AMD EPYC)."]}